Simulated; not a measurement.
{"material": "monolayer ZrSe₂ on TaS₂", "family": "contacts to monolayer semiconductors", "design": {"channel": "ZrSe2", "contact": "TaS2", "face": null}, "system": "monolayer ZrSe₂ on TaS₂", "channel": "ZrSe₂", "contact": "TaS₂", "contact_structure": "2H", "contact_face": "(0001)", "method": "One unstrained sheet on a slab of the contact, relaxed in r²SCAN+rVV10 by our DFT code, with 0.1 eV of Gaussian smearing, from a structure that the learned potential PET-MAD had chosen and relaxed. The free sheet's HSE06 band edges, with spin–orbit shifts from r²SCAN in VASP, are placed by the electrostatic potential at the sheet's innermost atoms. The values are the cells' weighted mean.", "check_against_measurements": {"summary": "Against published spectra of 18 monolayers on clean conductors (such as those of Bruix et al.), hole barriers were 0.20 eV off (root mean square, and 0.64 at worst), and the change from one channel to another 0.13 eV off, while three monolayer transistors' electron barriers (Xing et al. and Liu et al.) were 0.16 to 0.63 eV under the calculated ones. The change from one contact to another is much less sure: in those spectra it was 0.23 eV off, no better than predicting no change (0.20), and in devices, mostly of thicker flakes that were calculated as one sheet, it was 0.34 eV off against 0.42, a gain that rests on one laboratory's series, with only 5 of 14 large calculated changes measured at half their size or more. One more measured contact gave no result, as its relaxation didn't settle. A later comparison, with one spectrum each of MoSSe, WSSe, PtTe₂, phosphorene, arsenene and PbI₂ (such as that of Sakano et al.), was worse: their hole barriers were 0.38 eV off (0.73 for phosphorene), and a change of channel 0.41 eV, against 0.73 for predicting none. Beyond those, only the dichalcogenides of Mo and W, PtSe₂, InSe and GaSe were compared. The other properties, the metallic compounds and most of the other contacts weren't.", "properties": {"electron barrier": {"bar": "missed, with an error of 0.23 eV in a change of contact in spectra, against 0.20 for predicting no change, though it met the bar in devices and, over all the spectra, for a change of channel", "least_change_taken_as_resolved": "0.45 eV"}, "hole barrier": {"bar": "missed, with an error of 0.23 eV in a change of contact in spectra, against 0.20 for predicting no change, though it met the bar in devices and, over all the spectra, for a change of channel", "least_change_taken_as_resolved": "0.45 eV"}}, "failed": {"a barrier's change between two contacts, against spectra": "an error in a change of 0.23 eV, against a bar of 0.40 and 0.20 for predicting no change, though it beat that against devices"}}, "limits": "This is an ideal, clean and static contact to an undoped sheet, unlike a metal that is evaporated straight onto one. The free sheet's edges are moved rigidly, which leaves out the contact's screening of the gap and the mixing of their states. Barriers read from transistors can be far lower. Only pure Fe, Co and Ni have spin, and no charge density wave is looked for, though a contact's free top layer can relax into one. The sheet can shift one thin slab's work function by up to about 0.3 eV.", "definitions": "The electron barrier is the sheet's conduction edge less the Fermi level, and the hole barrier the Fermi level less its valence edge. The spacing is between the two facing planes of atoms. The work of separation parts the two without letting either relax.", "free_sheet": {"structure": "1T", "lattice_A": [3.792, 3.792], "ionisation_energy_eV": 6.015, "electron_affinity_eV": 4.972}, "values": {"electron_barrier_eV": 0.985, "hole_barrier_eV": 0.057, "work_function_of_slab_underside_eV": 6.13, "vacuum_level_change_on_adding_sheet_eV": -0.179, "rigid_work_of_separation_J_per_m2": 0.267, "spacing_between_outer_planes_A": 3.307}, "cells": [{"contact_thickness": "2 layers", "contact_strains": [-0.0117, -0.0117], "area_A2": 37.36, "weight": 0.354, "values": {"electron_barrier_eV": 0.978, "hole_barrier_eV": 0.064, "work_function_of_slab_underside_eV": 6.105, "vacuum_level_change_on_adding_sheet_eV": -0.164, "rigid_work_of_separation_J_per_m2": 0.274, "spacing_between_outer_planes_A": 3.29}, "largest_force_eV_per_A": 0.028, "structure_from_learned_potential": {"cell_A": [[0.0, 6.568, 0.0], [-5.688, -3.284, 0.0], [0.0, 0.0, 29.923]], "symbols": ["Zr", "Se", "Se", "Zr", "Se", "Se", "Zr", "Se", "Se", "S", "S", "S", "S", "Ta", "Ta", "Ta", "Ta", "S", "S", "S", "S", "S", "S", "S", "S", "Ta", "Ta", "Ta", "Ta", "S", "S", "S", "S"], "positions_A": [[-3.79, 5.483, 21.361], [-3.791, 7.683, 22.922], [-1.893, 6.584, 19.788], [-0.001, 5.49, 21.358], [0.001, 7.682, 22.923], [1.9, 6.584, 19.789], [-1.901, 8.768, 21.359], [-1.894, 10.967, 22.922], [0.003, 9.869, 19.818], [0.002, 3.293, 16.441], [-2.843, 1.65, 16.459], [0.002, 0.007, 16.458], [-2.842, -1.635, 16.458], [-0.951, 1.642, 14.887], [-3.785, 0.006, 14.887], [-0.952, 4.938, 14.887], [-3.792, 3.289, 14.891], [0.0, 3.292, 13.321], [-2.844, 1.652, 13.319], [0.001, 0.009, 13.319], [-2.846, -1.635, 13.318], [-4.74, -1.642, 10.135], [-1.896, 0.0, 10.135], [-4.74, 1.642, 10.135], [-1.896, 3.284, 10.135], [-0.948, 1.642, 8.573], [-3.792, 0.0, 8.573], [-0.948, 4.926, 8.573], [-3.792, 3.284, 8.573], [-4.74, -1.642, 7.0], [-1.896, 0.0, 7.0], [-4.74, 1.642, 7.0], [-1.896, 3.284, 7.0]]}, "structure_after_dft": {"cell_A": [[0.0, 6.568, 0.0], [-5.688, -3.284, 0.0], [0.0, 0.0, 29.923]], "symbols": ["Zr", "Se", "Se", "Zr", "Se", "Se", "Zr", "Se", "Se", "S", "S", "S", "S", "Ta", "Ta", "Ta", "Ta", "S", "S", "S", "S", "S", "S", "S", "S", "Ta", "Ta", "Ta", "Ta", "S", "S", "S", "S"], "positions_A": [[-3.788, 5.486, 21.24], [-3.787, 7.678, 22.806], [-1.893, 6.582, 19.668], [0.003, 5.488, 21.24], [0.003, 7.674, 22.806], [1.899, 6.582, 19.67], [-1.894, 8.771, 21.239], [-1.895, 10.962, 22.806], [0.003, 9.866, 19.688], [-0.001, 3.287, 16.329], [-2.854, 1.657, 16.405], [0.014, 0.004, 16.404], [-2.852, -1.652, 16.405], [-0.98, 1.595, 14.819], [-3.735, 0.003, 14.819], [-0.978, 4.979, 14.819], [-3.792, 3.286, 14.824], [-0.001, 3.286, 13.292], [-2.854, 1.658, 13.245], [0.015, 0.003, 13.247], [-2.854, -1.654, 13.246], [-4.74, -1.642, 10.285], [-1.896, 0.0, 10.285], [-4.74, 1.642, 10.285], [-1.896, 3.284, 10.285], [-0.948, 1.642, 8.724], [-3.792, 0.0, 8.724], [-0.948, 4.926, 8.724], [-3.792, 3.284, 8.724], [-4.74, -1.642, 7.153], [-1.896, 0.0, 7.153], [-4.74, 1.642, 7.153], [-1.896, 3.284, 7.153]]}}, {"contact_thickness": "2 layers", "contact_strains": [0.0064, 0.0064], "area_A2": 87.18, "weight": 0.646, "values": {"electron_barrier_eV": 0.989, "hole_barrier_eV": 0.053, "work_function_of_slab_underside_eV": 6.144, "vacuum_level_change_on_adding_sheet_eV": -0.187, "rigid_work_of_separation_J_per_m2": 0.263, "spacing_between_outer_planes_A": 3.316}, "largest_force_eV_per_A": 0.022, "structure_from_learned_potential": {"cell_A": [[-1.896, 9.853, 0.0], [-7.585, -6.568, 0.0], [0.0, 0.0, 29.774]], "symbols": ["Zr", "Se", "Se", "Zr", "Se", "Se", "Zr", "Se", "Se", "Zr", "Se", "Se", "Zr", "Se", "Se", "Zr", "Se", "Se", "Zr", "Se", "Se", "S", "S", "S", "S", "S", "S", "S", "S", "S", "Ta", "Ta", "Ta", "Ta", "Ta", "Ta", "Ta", "Ta", "Ta", "S", "S", "S", "S", "S", "S", "S", "S", "S", "S", "S", "S", "S", "S", "S", "S", "S", "S", "Ta", "Ta", "Ta", "Ta", "Ta", "Ta", "Ta", "Ta", "Ta", "S", "S", "S", "S", "S", "S", "S", "S", "S"], "positions_A": [[-9.533, -3.161, 21.216], [-9.525, -0.957, 22.772], [-7.639, -2.055, 19.639], [-11.431, 0.129, 21.215], [-11.43, 2.329, 22.771], [-9.539, 1.23, 19.64], [-7.64, 0.127, 21.198], [-7.644, 2.32, 22.772], [-5.733, 1.228, 19.644], [-9.538, 3.41, 21.204], [-9.528, 5.607, 22.771], [-7.632, 4.498, 19.645], [-3.847, 0.124, 21.199], [-3.842, 2.316, 22.774], [-1.941, 1.234, 19.64], [-5.748, 3.408, 21.223], [-5.746, 5.614, 22.773], [-3.844, 4.51, 19.675], [-7.642, 6.693, 21.198], [-7.637, 8.892, 22.76], [-5.74, 7.787, 19.64], [-1.36, 6.657, 16.316], [-3.891, 4.476, 16.297], [-0.734, 3.373, 16.316], [-6.423, 2.291, 16.316], [-3.264, 1.189, 16.315], [-0.098, 0.094, 16.327], [-5.786, -1.0, 16.329], [-4.514, 7.757, 16.313], [-7.046, 5.575, 16.313], [-1.986, 4.836, 14.763], [-4.527, 2.639, 14.764], [-1.362, 1.547, 14.773], [-7.048, 0.454, 14.774], [-3.895, -0.641, 14.772], [-2.621, 8.121, 14.772], [-6.42, -2.822, 14.772], [-5.159, 5.937, 14.761], [-7.688, 3.744, 14.772], [-1.361, 6.665, 13.219], [-3.893, 4.471, 13.218], [-0.731, 3.375, 13.219], [-6.425, 2.282, 13.221], [-3.259, 1.185, 13.22], [-0.101, 0.094, 13.222], [-5.789, -1.001, 13.222], [-4.523, 7.76, 13.218], [-7.058, 5.568, 13.219], [-7.585, -1.46, 10.097], [-2.528, 2.919, 10.097], [-6.953, -4.744, 10.097], [-5.056, 0.73, 10.097], [-1.896, -0.365, 10.097], [-8.217, 1.825, 10.097], [-4.424, -2.554, 10.097], [-3.16, 6.204, 10.097], [-5.688, 4.014, 10.097], [-1.896, 4.744, 8.555], [-4.424, 2.554, 8.555], [-1.264, 1.46, 8.555], [-6.953, 0.365, 8.555], [-3.792, -0.73, 8.555], [-2.528, 8.028, 8.555], [-6.32, -2.919, 8.555], [-5.056, 5.839, 8.555], [-7.585, 3.649, 8.555], [-7.585, -1.46, 7.0], [-2.528, 2.919, 7.0], [-6.953, -4.744, 7.0], [-5.056, 0.73, 7.0], [-1.896, -0.365, 7.0], [-8.217, 1.825, 7.0], [-4.424, -2.554, 7.0], [-3.16, 6.204, 7.0], [-5.688, 4.014, 7.0]]}, "structure_after_dft": {"cell_A": [[-1.896, 9.853, 0.0], [-7.585, -6.568, 0.0], [0.0, 0.0, 29.774]], "symbols": ["Zr", "Se", "Se", "Zr", "Se", "Se", "Zr", "Se", "Se", "Zr", "Se", "Se", "Zr", "Se", "Se", "Zr", "Se", "Se", "Zr", "Se", "Se", "S", "S", "S", "S", "S", "S", "S", "S", "S", "Ta", "Ta", "Ta", "Ta", "Ta", "Ta", "Ta", "Ta", "Ta", "S", "S", "S", "S", "S", "S", "S", "S", "S", "S", "S", "S", "S", "S", "S", "S", "S", "S", "Ta", "Ta", "Ta", "Ta", "Ta", "Ta", "Ta", "Ta", "Ta", "S", "S", "S", "S", "S", "S", "S", "S", "S"], "positions_A": [[-9.52, -3.155, 21.149], [-9.516, -0.963, 22.714], [-7.625, -2.055, 19.575], [-11.416, 0.131, 21.151], [-11.421, 2.317, 22.721], [-9.527, 1.231, 19.584], [-7.624, 0.131, 21.14], [-7.621, 2.314, 22.719], [-5.722, 1.22, 19.58], [-9.521, 3.414, 21.161], [-9.52, 5.609, 22.718], [-7.63, 4.498, 19.586], [-3.832, 0.128, 21.144], [-3.831, 2.315, 22.714], [-1.926, 1.225, 19.586], [-5.73, 3.415, 21.15], [-5.734, 5.605, 22.713], [-3.834, 4.51, 19.595], [-7.626, 6.699, 21.139], [-7.626, 8.886, 22.711], [-5.733, 7.791, 19.578], [-1.257, 6.578, 16.27], [-3.79, 4.374, 16.193], [-0.622, 3.256, 16.269], [-6.341, 2.198, 16.26], [-3.156, 1.081, 16.27], [0.002, -0.001, 16.267], [-5.685, -1.095, 16.338], [-4.406, 7.679, 16.271], [-6.956, 5.472, 16.263], [-1.821, 4.753, 14.712], [-4.442, 2.483, 14.707], [-1.277, 1.461, 14.719], [-6.898, 0.304, 14.727], [-3.858, -0.747, 14.726], [-2.528, 8.015, 14.72], [-6.296, -2.845, 14.728], [-5.091, 5.898, 14.709], [-7.58, 3.656, 14.716], [-1.253, 6.587, 13.176], [-3.789, 4.377, 13.209], [-0.614, 3.26, 13.176], [-6.343, 2.186, 13.175], [-3.146, 1.073, 13.168], [0.001, -0.002, 13.18], [-5.685, -1.096, 13.128], [-4.411, 7.687, 13.17], [-6.968, 5.472, 13.175], [-7.585, -1.46, 10.191], [-2.528, 2.919, 10.191], [-6.953, -4.744, 10.191], [-5.056, 0.73, 10.191], [-1.896, -0.365, 10.191], [-8.217, 1.825, 10.191], [-4.424, -2.554, 10.191], [-3.16, 6.204, 10.191], [-5.688, 4.014, 10.191], [-1.896, 4.744, 8.648], [-4.424, 2.554, 8.648], [-1.264, 1.46, 8.648], [-6.953, 0.365, 8.648], [-3.792, -0.73, 8.648], [-2.528, 8.028, 8.648], [-6.32, -2.919, 8.648], [-5.056, 5.839, 8.648], [-7.585, 3.649, 8.648], [-7.585, -1.46, 7.098], [-2.528, 2.919, 7.098], [-6.953, -4.744, 7.098], [-5.056, 0.73, 7.098], [-1.896, -0.365, 7.098], [-8.217, 1.825, 7.098], [-4.424, -2.554, 7.098], [-3.16, 6.204, 7.098], [-5.688, 4.014, 7.098]]}}], "notes_on_the_results": {"notes": ["in the second cell, the contact's top layer has distorted, by up to 0.08 Å, as in a charge density wave that fits this cell or by the sheet's pull, while the slab's bottom was held flat, so the barriers and the step in the vacuum level include any change that this makes in the contact", "in the slab's own method the sheet's valence edge lies at −0.03 eV from the Fermi level, so with 0.1 eV of smearing holes enter that band and hold the Fermi level there; the hole barrier uses HSE06's edge with its spin–orbit shift, which lies at −0.03 eV from that one"]}, "run_times": ["starting structure from the learned potential PET-MAD, 2 runs (33 to 75 atoms): 25 to 37 s each on 16 vCPUs (AMD EPYC).", "r²SCAN+rVV10 relaxation in our DFT code, 2 runs (33 to 75 atoms): 159 to 597 s each on 16 vCPUs (AMD EPYC).", "r²SCAN+rVV10 single point in our DFT code (33 atoms): 165 s on 16 vCPUs (Intel Xeon).", "r²SCAN+rVV10 single points on the whole and its two parts in our DFT code (33 atoms): 43 s on 16 vCPUs (AMD EPYC).", "r²SCAN+rVV10 single point in our DFT code (75 atoms): 117 s on 60 vCPUs (AMD EPYC).", "r²SCAN+rVV10 single points on the whole and its two parts in our DFT code (75 atoms): 221 s on 16 vCPUs (Intel Xeon)."]}